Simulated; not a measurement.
{"formula": "Rb3BiNp2Te6", "space_group": "C2/m", "property": "refractive index and optical absorption", "method": {"name": "r²SCAN+rVV10 by independent particles, moved to HSE06's gap, without excitons, local fields, phonons or spin–orbit coupling", "program": "dft", "known_error": "In our test on PbTe, whose gap spin–orbit coupling nearly closes, this method falsely made it a solar cell of 28% efficiency."}, "notes": ["Spin–orbit coupling, which is left out, splits a partly filled f shell, and may change the gap and this spectrum markedly.", "The onsets share the error of HSE06's gap. We have no test on such magnets, and in our tests on four magnetic dioxides of actinides HSE06 missed the measured gap by 0.3 eV on average.", "The remaining notes are on the crystal's structure and ground state.", "A partly filled 5f shell has several states in r²SCAN, and a calculation can end in one that is up to 0.1 eV per atom above the lowest, with another gap and another ranking of the magnetic orders.", "The ground state's moments on neptunium are the spins alone, without the orbital moments that spin–orbit coupling brings. The real moments on neptunium, and their order, may be quite different, or they may vanish.", "The ground state's band edges weren't searched for again with spin–orbit coupling, so its gap with that may be too wide. The ground state's two gaps alone don't show whether spin–orbit coupling has inverted the bands.", "With moments on an open 5f shell, the gap in r²SCAN+rVV10 was typically one to two thirds of HSE06's in our tests, both without spin–orbit coupling, which may narrow them.", "With spin–orbit coupling a gap in r²SCAN+rVV10 is usually too narrow, unless the bands are inverted, so it needn't be nearer the real one than the gap without.", "r²SCAN+rVV10 can choose the wrong magnetic order, or give one to a crystal that really has none."], "caution": "Some of these results are doubtful; see the notes after them.", "structure": {"cell": {"a": 7.967, "b": 13.865, "c": 8.836, "beta": 107.67}, "sites": [["Rb", "2a", 0, 0, 0], ["Rb", "4g", 0, 0.3332, 0], ["Bi", "2d", 0, 0.5, 0.5], ["Np", "4h", 0, 0.1662, 0.5], ["Te", "4i", 0.2364, 0, 0.706], ["Te", "8j", 0.2344, 0.3341, 0.7057]], "relaxed_in": "r²SCAN+rVV10", "starting_structure": "a calculated one from the Alexandria database"}, "values": {"refractive_index_at_long_wavelengths": 2.61, "electronic_permittivity": 6.8, "refractive_index_at_589_nm": 2.97, "refractive_index_at_589_nm_by_polarisation": {"nearly perpendicular to the ab plane": 2.65, "at 30° from a": 2.99, "at 30° from b": 3.24}, "birefringence_at_long_wavelengths": 0.281, "birefringence_at_589_nm": 0.59, "abbe_number": null, "onset_of_direct_absorption_at_1_per_μm_eV": 2.36, "onset_above_band_gap_eV": 0.06, "onset_of_direct_absorption_at_10_per_μm_eV": 2.42, "direct_absorption_at_589_nm_per_μm": 0, "efficiency_of_an_ideal_solar_cell_0.5_μm_thick_by_direct_absorption_percent": 14.7}, "ground_state": {"method": "r²SCAN+rVV10", "program": "dft", "energy_above_hull_meV_per_atom": 6, "magnetic_order": "antiferromagnetic"}, "notes_on_the_results": {"notes": ["Spin–orbit coupling takes much of r²SCAN+rVV10's gap, so this spectrum, which lacks it, may be far from the real one.", "Every transition is moved up by 0.79 eV, which makes the least direct gap 2.36 eV, as in HSE06. The band gap in HSE06 is 2.30 eV, and without phonons nothing is absorbed between the two.", "The transition across r²SCAN+rVV10's least direct gap is forbidden or nearly so: its Kane energy 2|p|²/m is under 0.01 eV. The first transition at that point whose mean Kane energy is 1 eV or more lies 1.30 eV higher. But absorption is strong just above that gap, so the transition across the least direct gap doesn't describe the edge.", "Some polarisation reaches 1 per μm at 2.36 eV, and at 2.60 eV all of them do, a spread of 0.24 eV. The first polarisation lies at 22° from b and the last nearly perpendicular to the ab plane, 87° apart.", "Up to 9 eV, the mean ε₂, smoothed by 0.1 eV, has peaks of 3.4 at 2.9 eV, 16 at 4.1 eV and 6.3 at 7.3 eV.", "The mean index rises by 0.2546 from 656 to 486 nm, for an Abbe number of 7.8, which doesn't count, since the crystal absorbs at or near those wavelengths.", "Sunlight (AM1.5G) offers 9.0 mA/cm² above the band gap of 2.30 eV, of which a film 500 nm thick on a mirror, with no reflection at its front, absorbs 8.0 by direct transitions. With only the radiative loss of a perfect absorber with that gap, a film's efficiency would be 14.7%.", "In a magnet one shift for all transitions is crude, and those within an ion's own shell, which colour many such crystals, are missing. Its magnetic order, with its orbitals, has less symmetry than the given structure, and so adds to any difference between polarisations. Domains, or warmth, would average that part out. With Bi and Np, spin–orbit coupling could lower the edge by anything from almost nothing to about 1.2 eV, and no value from this spectrum is corrected for that. If p, d or f levels of Bi, Np and Te form a band edge, spin–orbit coupling mixes them, which can brighten a weak or forbidden transition, though not one that parity forbids, and can shrink the spread between polarisations. r²SCAN+rVV10 misplaces the f levels of Np, so the transitions from or to them are unreliable.", "The remaining notes are on the crystal's structure and ground state.", "In its magnetic order, a distortion strains the crystal by up to 0.5% and shifts atoms by up to 0.01 Å, which is averaged out in the structure that is given."]}, "run_times": {"this_property": ["HSE06 single point with band energies, 2 runs (24 atoms, 6 k-points, bands at 9 k-points, spin-polarised): 30 to 41 min each on 32 vCPUs (Intel Xeon).", "PBEsol+U single point, with its SCF unconverged (24 atoms, 4 k-points, spin-polarised): 6.2 min on 4 vCPUs (Intel Xeon).", "PBEsol+U single point (24 atoms, 4 k-points, spin-polarised): 5.2 min on 16 vCPUs (Intel Xeon).", "PBEsol+U single point (24 atoms, 4 k-points, spin-polarised): 74 s on 4 vCPUs (Intel Xeon).", "PBEsol+U search for the lowest filling of the orbitals (24 atoms, 4 k-points, spin-polarised, light settings): 17 min on 4 vCPUs (Intel Xeon).", "r²SCAN+rVV10 single point with independent-particle optics, 2 runs (24 atoms, 64 k-points, spin-polarised): 11 min (1 k-point for the optics, 99 empty bands) and 2.8 h (203 empty bands, k·p interpolation between the k-points) on 16 vCPUs (Intel Xeon).", "Together these used 89 vCPU-hours."]}}